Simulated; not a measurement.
{"formula": "ThTe", "space_group": "Pm-3m", "property": "relaxed structure and formation energy", "method": {"name": "r²SCAN+rVV10", "program": "our DFT code", "known_error": "On compounds with a large volume per atom in our tests, it missed measured formation enthalpies by 0.06 eV per atom and volumes by 1.7% on average. Its competing phases and elements may have used any of our builds. Put on one zero, their energies agreed within 0.13 meV per atom in nine of ten, but about one magnetic run in fifty ended in another state."}, "notes": ["A learned potential took the relaxation's first steps, and DFT finished it. No distortion of lower symmetry was looked for, except any that an order of spins or orbitals brings, so the crystal may be unstable against one.", "The values with spin–orbit coupling rest on a further run, with no atom moved. All the others leave it out. In our tests on ThN and ThTe, the coupling raised the formation energy by 0.01 eV per atom in our DFT code, but by 0.06 and 0.03 in VASP.", "The hull is built from a list of measured and predicted phases of these elements, in the same method. Most of those were relaxed by a learned potential and then loosely by DFT, which in a few left the potential's cell as it was.", "In our tests the cohesive energies of Th to Cm missed by up to 1 eV per atom.", "The states at the Fermi level are averaged over about 0.1 eV.", "The formation energy is relative to fcc Th and trigonal Te.", "Thorium has no stable isotope, so this crystal is radioactive."], "structure": {"cell": {"a": 3.846}, "sites": [["Th", "1a", 0, 0, 0], ["Te", "1b", 0.5, 0.5, 0.5]], "relaxed_in": "r²SCAN+rVV10", "before_relaxation": {"source": "a measured one from the Crystallography Open Database", "space_group": "Pm-3m", "cell": {"a": 3.824}, "sites": [["Th", "1a", 0, 0, 0], ["Te", "1b", 0.5, 0.5, 0.5]]}}, "values": {"formation_energy_eV_per_atom": -1.277, "energy_above_hull_meV_per_atom": 0, "cohesive_energy_eV_per_atom": 5.71, "band_gap_eV": 0.0, "states_at_fermi_level_per_eV_per_atom": 0.42, "unenhanced_sommerfeld_coefficient_mJ_per_K2_per_mol_of_atoms": 1.0, "density_g_per_cm3": 10.5, "volume_Å3_per_atom": 28.43, "magnetic_order": "none", "formation_energy_with_spin_orbit_eV_per_atom": -1.268, "band_gap_with_spin_orbit_eV": 0.0, "states_at_fermi_level_with_spin_orbit_per_eV_per_atom": 0.42, "dimensions_of_bonding": 3, "is_polar": false, "nearest_neighbours_Å": {"Th–Te": 3.33}, "neighbours": {"Th": "8 Te at 3.33 Å and 6 Th at 3.85 Å [ThTe₈ cube]", "Te": "8 Th at 3.33 Å"}, "lowest_mixture_of_other_formulas": [{"formula": "Th5Te6", "space_group": "C2/m", "share_of_atoms": 0.917, "formation_energy_eV_per_atom": -1.292, "structure_is_from": "Alexandria"}, {"formula": "Th", "share_of_atoms": 0.083}], "energy_above_that_mixture_meV_per_atom": -93}, "measured": ["Measured at an unlisted temperature: a = 3.824 Å (Plutonium 1965, Proc. Int. Conf. 1965 1975, 649, 1976; COD 1527468). The relaxed volume is 1.7% larger.", "The measured bulk modulus is 102 GPa, by compression (quoted by Kanchana et al., Acta Crystallographica Section B: Structural Science, Crystal Engineering and Materials, 2014).", "Measured: density 10.63 g/cm³ (CsCl type, X-ray density).", "Measured: volume 27.96 Å³/atom (diffraction).", "Measured: volume 28.02 Å³/atom (diffraction)."], "notes_on_the_results": {"notes": ["Through its 8 Te, Th shares faces with 6 Th, edges with 12 Th, and corners with 8 Th.", "Another structure of this formula, one built by analogy with a form of ZrTe, in space group P-6m2, lies 30 meV per atom above the crystal.", "The relaxed crystal is itself among the listed phases, one from the Materials Project, and the Materials Project or the COD lists a sample in its space group.", "No lower state came from starting with parallel or opposed spins. The first, coarse run had moments, which died in the relaxation."]}, "run_times": {"relaxation_and_ground_state": ["Our DFT code, r²SCAN+rVV10 single point, 9 runs: from 4 s (2 atoms, 1,024 k-points, light settings) to 10 s (4 atoms, 512 k-points, spin-polarised, light settings) on 4 vCPUs (AMD EPYC), summing to 60 s.", "Our DFT code, r²SCAN+rVV10 relaxation, 3 runs (2 atoms): from 9 s (3,456 k-points, 3 steps) to 12 s (1,458 k-points, spin-polarised, 4 steps) on 4 vCPUs (AMD EPYC), summing to 31 s.", "Our DFT code, r²SCAN+rVV10 single point with band energies (2 atoms, 686 k-points, bands at 140 k-points): 7 s on 4 vCPUs (AMD EPYC).", "Our DFT code, r²SCAN+rVV10 single point with density of states (2 atoms, 2,916 k-points): 6 s on 4 vCPUs (AMD EPYC).", "Our DFT code, r²SCAN+rVV10+SOC single point with density of states (2 atoms, 2,916 k-points): 7 s on 16 vCPUs (AMD EPYC).", "Together these used 8.8 vCPU-minutes."]}}